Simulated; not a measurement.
{"formula": "Ba8PdAu3", "space_group": "R-3m", "property": "plasma frequency and Fermi velocity", "method": {"name": "r²SCAN+rVV10", "program": "The DFT code and BoltzTraP2 26.3.1", "known_error": "In our tests on 28 metals, its plasma frequencies missed the measured ones by 13% in the median and were mostly too high, most of all in the magnets Fe and FeSn, at 1.7 and 2.6 times the measured."}, "notes": ["BoltzTraP2 interpolated the bands from 781 irreducible k-points. The sums over the Fermi surface are at 300 K, without spin–orbit coupling. The plasma frequency is Drude's, unscreened. All electrons are taken to have one mean free path λ, which isn't calculated. Correlations that make electrons heavier are left out.", "These are the figures of the magnetic order that is given, and can change much with that order."], "caution": "The crystal's structure or ground state is in some doubt; see the notes after the results.", "values": {"plasma_frequency_eV": 2.37, "rms_fermi_velocity_1e5_m_per_s": 3.51, "resistivity_times_mean_free_path_1e-16_ohm_m2": 32.8, "lowest_plasma_frequency_eV": 2.33, "highest_plasma_frequency_eV": 2.38, "resistivity_times_mean_free_path_along_best_axis_1e-16_ohm_m2": 32.5, "resistivity_times_mean_free_path_along_worst_axis_1e-16_ohm_m2": 33.3, "spin_polarisation_of_current_percent": -14}, "structure": {"cell": {"a": 9.384, "c": 22}, "sites": [["Ba", "6c", 0, 0, 0.2537], ["Ba", "18h", 0.162, 0.838, 0.0796], ["Pd", "3a", 0, 0, 0], ["Au", "9e", 0.5, 0, 0]], "relaxed_in": "r²SCAN+rVV10", "starting_structure": "a calculated one from the Alexandria database"}, "ground_state": {"method": "r²SCAN+rVV10", "program": "dft", "energy_above_hull_meV_per_atom": 16, "magnetic_order": "ferromagnetic", "kind_of_order_is_decided_in_this_method": false}, "notes_on_the_results": {"notes": ["The plasma frequency is 2.38 eV in the ab plane and 2.33 along c, with a root mean square of 2.37.", "The resistivity times λ is 32.5 × 10⁻¹⁶ Ω m² in the ab plane and 33.3 along c, with a harmonic mean of 32.8.", "The mean plasma frequency is 1.55 eV for the majority spin and 1.79 eV for the minority spin, which add in squares. In these sums the two spins have 0.45 and 0.36 states per eV and atom, with root-mean-square velocities of 3.09 and 3.98 × 10⁵ m/s. With one relaxation time, the current's spin polarisation is 14%, in favour of the minority spin.", "The remaining notes are on the crystal's structure and ground state.", "The magnetic order is undecided, since a rougher run with opposed spins, which are slight within the atomic spheres, ended near or below parallel spins and wasn't followed up. DFT often gives a metal weak moments that the real one lacks, so this one's may not be real."]}, "run_times": {"this_property": ["r²SCAN+rVV10 single point with band energies, 10 runs (12 atoms, 243 k-points, spin-polarised): from 50 s (bands at 19 k-points) to 2.2 min (bands at 320 k-points) on 16 vCPUs (AMD EPYC), summing to 17 min.", "BoltzTraP2, band interpolation and Boltzmann transport, 5 runs (12 atoms): from 3 s (13 bands, 19 irreducible k-points) to 7 s (14 bands, 781 irreducible k-points) on 4 vCPUs (Intel Xeon), summing to 21 s.", "Together these used 4.6 vCPU-hours."]}}